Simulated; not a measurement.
{"title": "On GaF₃(01-12) at its fivefold site, one Ga atom takes 2 CO", "sort": "ligand addition", "process": "A model of a step in thermal atomic layer etching. Materials and reagents are varied systematically, so this pair needn't be a known or workable etch.", "surface": "GaF₃(01-12) at its fivefold site. The reacting atom is one of the top Ga atoms, chosen for its low coordination. It starts with 5 F as neighbours, of which no F is terminal.", "notation": "Each energy is that of its equation's right side less the left, so it's negative where energy is released. What isn't in square brackets is a gas.", "series": [{"series": "On fluorides and fluorinated surfaces, a metal atom takes 2 CO", "what_changes": "the surface", "here": "GaF₃(01-12) at its fivefold site"}, {"series": "On surfaces of GaF₃, a metal atom takes 2 CO", "what_changes": "the face or the site", "here": "GaF₃(01-12) at its fivefold site"}, {"series": "On the fivefold site of the (01-12) face of a trifluoride of corner-sharing octahedra, a metal atom takes 2 CO", "what_changes": "the compound", "here": "GaF₃"}, {"series": "On GaF₃(01-12) at its fivefold site, one Ga atom takes 2 of a neutral base", "what_changes": "the ligand", "here": "CO"}, {"series": "On GaF₃(01-12) at its fivefold site, one Ga atom takes one CO after another", "what_changes": "their number", "here": 2}], "method": {"slab": "The slab was cut from the crystal, at r²SCAN+rVV10's lattice, as a stoichiometric and nonpolar one whose ending the learned potential PET-MAD chose. Both its sides were relaxed in r²SCAN+rVV10 before its lowest atoms were held. For this record DFT relaxed all but the 56 held atoms of the slab's 192 (Ga₄₈F₁₄₄), in a periodic cell of 14.21 by 14.21 Å at 86° (2.01 nm²) that is 30 Å high.", "dft": "Plane-wave PAW DFT in our DFT code, with a cutoff of 570 eV (around which the plane waves fade out), the Γ point alone, Gaussian smearing of 0.02 eV and a dipole correction. Each gas is one molecule in a box, at the same cutoff. Structures were converged on r²SCAN+rVV10's own forces, to 0.03 eV/Å unless a doubt says otherwise, by our optimiser, in which a learned potential only chooses the next point. Each energy is then a single point with a search for lower electronic states, magnetic ones included. The values in HSE06-D3(BJ), rev-vdW-DF2, RPBE and ωB97M-V are such single points on r²SCAN+rVV10's structures, and not those methods' own minima or saddles. RPBE has no dispersion term, so can put a state that dispersion binds, as it does a large adsorbed molecule, far too high.", "search": "Each changed surface was searched with the potential PET-MAD-S 1.6, learned from r²SCAN without spin, with D3(BJ) added, in 144 to 624 relaxations from random starts, short hot dynamics, ligands placed anew and hops of anions. Only forms in which every ligand is whole and bonded to the reacting atom, and no other metal atom has moved by over 1.6 Å, were counted. Those counts include a deeper search, from new starts and with more moves of anions, for the surface with 2 CO on its Ga atom and the surface without its Ga atom and 3 F. The vacancy was also searched without the limit on moves. More starts were then made from these states' forms and their relatives' (with other ligands, or more or fewer, on this slab or a like one), and most were first relaxed and ranked with a second learned potential. Such a start led DFT to the given form of [the surface with 2 CO on its Ga atom] and [the surface without its Ga atom and 3 F, with its other metal atoms free to change sites]. This record's counts and times leave out that ranking, and the starts that weren't kept. Molecules' shapes and spins were searched with the learned potential OrbMol-v2. DFT relaxed the lowest one or few of each, and its own lowest is given. A lower form may exist.", "crystal": "The bulk crystal is GaF₃ in the space group R-3c, relaxed in r²SCAN+rVV10, with a 5×5×5 mesh of k-points."}, "known_errors": ["This sort of step hasn't been checked against measurements on surfaces.", "A search with twice the effort and another seed led DFT to a form of one of the changed surfaces over 0.1 eV lower in 11 of 46 repeated cases (by up to 1.33 eV). Those repeats were made without any deeper search. On halides, slabs with 1.5 to 2.1 times the atoms changed 12 cases' energies by 0.076 eV on average (2.1% of their mean size), and by at most 0.22. VASP, on the same structures and where it found the same total moments, changed 26 cases' energies by 0.035 eV on average (1.3% of their mean size), and by at most 0.18. A finer k-mesh changed 24 cases' energies by 0.007 eV on average (0.2% of their mean size), and by at most 0.08.", "With two or more ligands on the atom, one search alone can miss a far lower form. ", "Molecules and crystals passed our check of the changes between like cases, against measured or tabulated enthalpies, which include the vibrations that these energies lack. r²SCAN+rVV10's mean errors, with their shares of the enthalpies' mean size, were 0.17 eV (5%) for 19 sublimations of halides, 0.10 eV (9%) for 13 gaseous dimers and adducts, 0.31 eV (33%) for 9 gas reactions that each exchange two to four F for Cl (half of it from InF₃ alone) and 0.33 eV (35%) for 4 reactions that form gaseous acetylacetonates. In the first two groups its values mostly lie above the enthalpies. On r²SCAN+rVV10's structures the four shares were 4, 8, 50 and 52% in HSE06-D3(BJ); 11, 10, 39 and 46% in rev-vdW-DF2; 43, 42, 41 and 53% in RPBE; 4, 5, 35 and 24% in ωB97M-V.", "Energies are electronic ones, extrapolated to no smearing, with no zero-point, thermal or entropy terms and no spin–orbit coupling. They hold for this slab and coverage, and the slab's size wasn't varied for this case.", "These are differences between minima. No barrier was calculated, nor any decomposition of the ligands, and each gas is the one written molecule, though some would condense or form larger ones."], "values": [{"quantity": "energy to take up the last ligand", "definition": "[the surface with 1 CO on its Ga atom] + CO → [the surface with 2 CO on its Ga atom]", "eV": {"r²SCAN+rVV10": 1.01, "HSE06-D3(BJ)": 1.29, "rev-vdW-DF2": 1.08, "ωB97M-V": 1.22}}, {"quantity": "energy for the atom to leave with its ligands", "definition": "[the surface with 2 CO on its Ga atom] → [the surface without its Ga atom and 3 F] + GaF₃(CO)₂", "eV": {"r²SCAN+rVV10": 3.73, "HSE06-D3(BJ)": 2.9, "rev-vdW-DF2": 2.69, "ωB97M-V": 3.35}}, {"quantity": "energy for the atom to leave as its plain halide", "definition": "[the starting surface] → [the surface without its Ga atom and 3 F] + GaF₃", "eV": {"r²SCAN+rVV10": 4.76, "HSE06-D3(BJ)": 4.23, "rev-vdW-DF2": 3.73, "RPBE": 2.28, "ωB97M-V": 4.55}, "agreement": "The 4 methods with dispersion agree on the sign, and span 1.03 eV, or 22% of r²SCAN+rVV10's value. RPBE, without dispersion, has the same sign as r²SCAN+rVV10."}, {"quantity": "energy of the whole removal from this site", "definition": "[the starting surface] + 2 CO → [the surface without its Ga atom and 3 F] + GaF₃(CO)₂", "eV": {"r²SCAN+rVV10": 3.75, "HSE06-D3(BJ)": 3.35, "rev-vdW-DF2": 2.94, "RPBE": 1.8, "ωB97M-V": 3.71}, "agreement": "The 4 methods with dispersion agree on the sign, and span 0.81 eV, or 22% of r²SCAN+rVV10's value. RPBE, without dispersion, has the same sign as r²SCAN+rVV10."}, {"quantity": "energy of the vacancy's healing", "definition": "[the surface without its Ga atom and 3 F] → [the surface without its Ga atom and 3 F, with its other metal atoms free to change sites]", "eV": {"r²SCAN+rVV10": -1.06, "HSE06-D3(BJ)": -1.05, "rev-vdW-DF2": -1.06, "RPBE": -1.36, "ωB97M-V": -1.1}, "agreement": "The 4 methods with dispersion agree on the sign, and span 0.05 eV, or 5% of r²SCAN+rVV10's value. RPBE, without dispersion, has the same sign as r²SCAN+rVV10."}, {"quantity": "energy of the whole removal from the bulk crystal", "definition": "[one Ga atom's share of the bulk crystal] + 2 CO → GaF₃(CO)₂", "eV": {"r²SCAN+rVV10": 1.92, "HSE06-D3(BJ)": 1.65, "rev-vdW-DF2": 1.43, "RPBE": 0.65, "ωB97M-V": 1.92}, "agreement": "The 4 methods with dispersion agree on the sign, and span 0.49 eV, or 26% of r²SCAN+rVV10's value. RPBE, without dispersion, has the same sign as r²SCAN+rVV10."}], "notes": ["In the search for the surface with 2 CO on its Ga atom, the learned potential met a form 1.94 eV below the given one, in which a ligand was no longer bonded to the reacting atom, and which DFT didn't calculate. That form was passed over, so the state may be metastable.", "In r²SCAN+rVV10 the last CO's uptake costs energy. Only forms that hold it on this Ga atom were counted, so that state may be a forced one, whose energy includes the cost of opening the site, or a lower form was missed. The bonds that tie the atom to the surface fall from 5 to 4.", "The energies of leaving and removal are to the vacancy at the atom's own site. Adding the energy of healing gives them once its neighbours have moved."], "states": {"about": "All of these are r²SCAN+rVV10's, unless a key names another method. An atom's number is its place in the cell, and a bonded neighbour is any atom within about 1.3 times the sum of the covalent radii. A slab's gap and edges are those of the whole thin slab at its k-points, surface states and underside included, so they aren't the material's own. Where a molecule has no bound empty level, its LUMO is a state of its box. The dipole is the whole cell's, and is positive where its positive end is on top. Numbers differ from state to state. Positions are those of the reacting atom, its ligands and their bonded neighbours, or of the atoms around a vacancy, with the vacuum along +z.", "each": [{"state": "the starting surface", "formula": "Ga₄₈F₁₄₄", "bonded_neighbours_Å": {"Ga44": "F173 1.83, F96 1.84, F172 1.84, F171 1.85, F175 1.85"}, "bonds_that_tie_it_to_the_surface_Å": {"Ga44": [1.83, 1.84, 1.84, 1.85, 1.85]}, "bader_charges_e": {"Ga44": 2.23}, "gap_eV": {"r²SCAN+rVV10": 4.49, "HSE06-D3(BJ)": 6.03}, "band_edges_from_the_vacuum_eV": {"r²SCAN+rVV10": {"highest_filled": -10.25, "lowest_empty": -5.76}, "HSE06-D3(BJ)": {"highest_filled": -11.43, "lowest_empty": -5.4}}, "dipole_e_Å": 0.0, "positions_Å": "Ga44 1.17 7.77 14.68; F96 -0.48 7.32 15.37; F171 2.97 8.10 14.45; F172 1.01 9.45 15.44; F173 0.60 8.18 12.99; F175 1.55 5.98 14.48"}, {"state": "the surface with 1 CO on its Ga atom", "formula": "Ga₄₈COF₁₄₄", "bonded_neighbours_Å": {"Ga44": "F96 1.87, F171 1.87, F172 1.88, F175 1.88, F173 1.89, C193 2.19"}, "bonds_that_tie_it_to_the_surface_Å": {"Ga44": [1.87, 1.87, 1.88, 1.88, 1.89]}, "ligands'_bonds_to_metal_atoms_Å": ["CO: C193–Ga44 2.19"], "rise_from_its_starting_place_Å": 0.15, "bader_charges_e": {"Ga44": 2.19, "C193": 1.22, "sum over the ligands": 0.12}, "gap_eV": {"r²SCAN+rVV10": 4.49, "HSE06-D3(BJ)": 6.04}}, {"state": "the surface with 2 CO on its Ga atom", "formula": "Ga₄₈C₂O₂F₁₄₄", "other_starts_relaxed_by_dft_lie_higher_by_eV": [0.56, 1.06, 1.11, 1.11, 1.3], "bonded_neighbours_Å": {"Ga44": "F172 1.85, F171 1.86, F175 1.86, F173 1.90, C193 2.24, C195 2.33"}, "bonds_that_tie_it_to_the_surface_Å": {"Ga44": [1.85, 1.86, 1.86, 1.9]}, "ligands'_bonds_to_metal_atoms_Å": ["CO: C193–Ga44 2.24", "CO: C195–Ga44 2.33"], "rise_from_its_starting_place_Å": 0.31, "bader_charges_e": {"Ga44": 2.12, "C193": 1.19, "C195": 1.2, "sum over the ligands": 0.17}, "gap_eV": {"r²SCAN+rVV10": 4.48, "HSE06-D3(BJ)": 6.02}, "band_edges_from_the_vacuum_eV": {"r²SCAN+rVV10": {"highest_filled": -9.7, "lowest_empty": -5.23}, "HSE06-D3(BJ)": {"highest_filled": -10.88, "lowest_empty": -4.86}}, "dipole_e_Å": 0.61, "positions_Å": "Ga44 1.42 7.66 14.99; F171 3.10 8.13 14.34; F172 1.06 9.40 15.51; F173 0.66 7.97 13.28; F175 1.60 5.89 14.48; C193 -0.06 7.14 16.59; O194 -0.33 6.92 17.65; C195 2.53 7.14 16.97; O196 2.79 6.75 17.99"}, {"state": "CO", "formula": "CO", "bader_charges_e": {"C1": 1.21}}, {"state": "the surface without its Ga atom and 3 F", "formula": "Ga₄₇F₁₄₁", "other_starts_relaxed_by_dft_lie_higher_by_eV": [0.08, 0.1, 0.12, 0.19], "bonded_neighbours_Å": {"F170": "Ga40 1.77", "F172": "Ga44 1.72", "F95": "Ga15 1.73", "Ga47": "F180 1.72, F158 1.84, F173 1.89, F166 1.92, F76 1.93", "Ga44": "F172 1.72, F168 1.85, F169 1.89, F98 1.91, F171 1.92", "Ga45": "F179 1.72, F140 1.83, F127 1.86, F148 1.94, F167 1.97", "Ga31": "F174 1.86, F138 1.87, F141 1.90, F139 1.91, F137 1.92, F140 1.94"}, "gap_eV": {"r²SCAN+rVV10": 4.33, "HSE06-D3(BJ)": 5.87}, "dipole_e_Å": 0.64, "positions_Å": "Ga31 8.52 7.81 14.83; Ga44 1.09 4.17 14.93; Ga45 5.00 7.67 15.12; Ga47 1.45 11.27 14.92; F95 12.64 7.85 16.36; F170 0.66 8.26 12.97; F172 1.39 5.84 15.25"}, {"state": "GaF₃(CO)₂", "formula": "GaC₂O₂F₃", "bonded_neighbours_Å": {"Ga1": "F3 1.75, F4 1.75, F2 1.75, C7 2.33, C5 2.33"}, "bader_charges_e": {"Ga1": 2.06, "F2": -0.73, "F3": -0.73, "F4": -0.73, "C5": 1.22, "C7": 1.22}, "homo_lumo_gap_eV": {"r²SCAN+rVV10": 6.11, "HSE06-D3(BJ)": 7.78}, "positions_Å": "Ga1 8.36 8.50 8.50; F2 9.08 7.46 7.30; F3 6.64 8.45 8.79; F4 9.36 9.60 9.43; C5 8.05 10.16 6.89; O6 7.90 10.95 6.12; C7 8.68 6.85 10.11; O8 8.84 6.05 10.88"}, {"state": "GaF₃", "formula": "GaF₃", "bonded_neighbours_Å": {"Ga1": "F4 1.72, F2 1.72, F3 1.72"}, "bader_charges_e": {"Ga1": 2.07, "F4": -0.69}}, {"state": "the surface without its Ga atom and 3 F, with its other metal atoms free to change sites", "formula": "Ga₄₇F₁₄₁", "other_starts_relaxed_by_dft_lie_higher_by_eV": [0.74, 0.94, 0.95, 1.15, 1.26], "bonded_neighbours_Å": {"F172": "Ga45 1.95, Ga44 1.96", "Ga45": "F95 1.85, F170 1.86, F169 1.90, F172 1.95, F97 1.98, F96 1.99", "F169": "Ga45 1.90, Ga47 1.97", "F170": "Ga45 1.86, Ga40 1.89", "F95": "Ga45 1.85, Ga15 1.92", "Ga15": "F174 1.71, F179 1.89, F99 1.90, F177 1.91, F95 1.92", "Ga31": "F139 1.72, F138 1.84, F137 1.90, F166 1.91, F127 2.01", "Ga16": "F102 1.85, F101 1.87, F100 1.89, F177 1.90, F99 1.91, F98 1.93"}, "gap_eV": {"r²SCAN+rVV10": 4.44, "HSE06-D3(BJ)": 5.98}, "dipole_e_Å": 0.3}]}, "run_times": ["r²SCAN+rVV10 relaxation in our DFT code, with the learned potential PET-MAD choosing the steps, 20 runs (188 to 196 atoms): 59 to 461 s each on 16 vCPUs (AMD EPYC, AMD EPYC 9755, Intel Xeon, Intel Xeon 6975P-C).", "r²SCAN+rVV10 single point in our DFT code, with a search for lower electronic states, 20 runs (188 to 196 atoms): 98 to 563 s each on 16 vCPUs (AMD EPYC, AMD EPYC 9755, Intel Xeon, Intel Xeon 6975P-C, Intel Xeon Platinum 8488C).", "search for low forms with the learned potential PET-MAD and D3(BJ), 7 runs (188 to 196 atoms): 1,861 to 5,452 s each on 16 vCPUs (AMD EPYC, Intel Xeon).", "search for low forms with the learned potential PET-MAD and D3(BJ) (192 atoms): 2,441 s on 32 vCPUs (Intel Xeon).", "rev-vdW-DF2 single point in our DFT code, with a search for lower electronic states, 5 runs (188 to 196 atoms): 71 to 281 s each on 16 vCPUs (AMD EPYC, AMD EPYC 9755, Intel Xeon).", "RPBE single point in our DFT code, with a search for lower electronic states, 5 runs (188 to 196 atoms): 50 to 185 s each on 16 vCPUs (AMD EPYC, AMD EPYC 9755).", "HSE06-D3(BJ) single point in our DFT code, with a search for lower electronic states, 2 runs (188 to 192 atoms): 20 to 21 s each on one H200.", "ωB97M-V single point in our DFT code, with a search for lower electronic states (192 atoms): 58 s on one H200.", "HSE06-D3(BJ) single point in our DFT code, with a search for lower electronic states (194 atoms): 1,034 s on 16 vCPUs (Intel Xeon).", "a run of our DFT code that needed more memory (194 atoms): 1,373 s on 16 vCPUs (Intel Xeon).", "ωB97M-V single point in our DFT code, with a search for lower electronic states (194 atoms): 1,348 s on 32 vCPUs (AMD EPYC).", "HSE06-D3(BJ) single point in our DFT code, with a search for lower electronic states, 2 runs (188 to 196 atoms): 21 to 24 s each on one H100.", "ωB97M-V single point in our DFT code, with a search for lower electronic states, 3 runs (188 to 196 atoms): 59 to 64 s each on one H100.", "search for a molecule's low forms with the learned potential OrbMol-v2, 3 runs (3 to 8 atoms): 7 to 36 s each on 8 vCPUs (AMD EPYC).", "r²SCAN+rVV10 relaxation of a molecule in our DFT code, with the learned potential OrbMol-v2 choosing the steps, 3 runs (2 to 8 atoms): 11 to 25 s each on 16 vCPUs (AMD EPYC).", "r²SCAN+rVV10 single point of a molecule in our DFT code, with a search for lower electronic states, 3 runs (2 to 8 atoms): 29 to 120 s each on 8 vCPUs (AMD EPYC, Intel Xeon).", "rev-vdW-DF2 single point of a molecule in our DFT code, with a search for lower electronic states, 3 runs (2 to 8 atoms): 18 to 102 s each on 8 vCPUs (AMD EPYC, Intel Xeon).", "RPBE single point of a molecule in our DFT code, with a search for lower electronic states, 3 runs (2 to 8 atoms): 10 to 68 s each on 8 vCPUs (AMD EPYC, Intel Xeon).", "HSE06-D3(BJ) single point of a molecule in our DFT code, with a search for lower electronic states, 2 runs (2 to 4 atoms): 18 to 23 s each on 8 vCPUs (AMD EPYC).", "ωB97M-V single point of a molecule in our DFT code, with a search for lower electronic states, 2 runs (2 to 4 atoms): 61 to 92 s each on 8 vCPUs (AMD EPYC).", "HSE06-D3(BJ) single point of a molecule in our DFT code, with a search for lower electronic states (8 atoms): 30 s on 16 vCPUs (AMD EPYC).", "ωB97M-V single point of a molecule in our DFT code, with a search for lower electronic states (8 atoms): 179 s on 16 vCPUs (Intel Xeon).", "r²SCAN+rVV10 single point of the bulk crystal in our DFT code, with a search for lower electronic states (8 atoms): 5 s on 16 vCPUs (AMD EPYC).", "rev-vdW-DF2 single point of the bulk crystal in our DFT code, with a search for lower electronic states (8 atoms): 5 s on 16 vCPUs (AMD EPYC).", "RPBE single point of the bulk crystal in our DFT code, with a search for lower electronic states (8 atoms): 4 s on 16 vCPUs (AMD EPYC).", "HSE06-D3(BJ) single point of the bulk crystal in our DFT code, with a search for lower electronic states (8 atoms): 56 s on 16 vCPUs (AMD EPYC).", "ωB97M-V single point of the bulk crystal in our DFT code, with a search for lower electronic states (8 atoms): 18 s on one H200."]}